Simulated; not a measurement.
{"material": "amorphous SiO₂/largely crystalline HfO₂ with an oxide layer of 50% Ce and 50% Zr", "family": "dipole layers between amorphous silica and largely crystalline hafnia", "design": {"dopant": "Ce", "codopant": "Zr", "share": 50}, "added_cations_1e14_per_cm2": {"Ce": 3.63, "Zr": 3.63}, "method": "Learned potentials made this structure. NEP89 quenched the two films, and PET-MAD relaxed them, and then, with every mass set to 25 u, melted the middle of the stack at 5000 K, held it at 3200 K for 4.5 ps, cooled it to 1400 K in 9 ps and then to 100 K, and relaxed it. r²SCAN at 500 eV (PAW, Γ point, dipole correction) then relaxed it for up to 12 steps, towards 0.12 eV/Å. Atoms tagged 0 stayed where the potentials put them, and those tagged 2 moved as one body. The undoped stacks' and crystalline oxides' values were calculated beforehand in the DFT code, with the same PAW files. A threshold shift is the vacuum step of a blank, which is the same stack with a layer of HfO₂, less this stack's.", "check_against_measurements": "This method missed its check: for six elements, differences between mean shifts were 0.32 V off, where 0.25 was allowed and predicting no change gives 0.44. That supports a large change's direction, and not its size. The other quantities are unchecked. No measured shift was compared for Ce. No measured shift was compared for Zr.", "limits": "There is no silicon channel, gate metal or fixed charge, and the layer was put at the interface by hand. The potentials have no explicit long-range electrostatics. PET-MAD's energies favour large dipoles more than r²SCAN's do, so it probably exaggerates differences between layers. The slab's free faces can set its gap. The melt's height is fixed by an assumed volume for each oxide, which the added thickness mostly repeats.", "note": "This is one small glass. Its step scatters from glass to glass by 0.6 to 1.2 V, depending on the layer, so only the mean of many is a prediction. A state's shares are as the DFT code divides it among the atoms, and another division would give other shares.", "zero_of_the_shifts": "The blank only adds HfO₂ to HfO₂, which should shift nothing, yet its vacuum step lies 0.26 ± 0.05 V from that of the stack with no layer, for an unknown cause. So the zero of these shifts is unsure by about that much, and those from the blank were mostly more negative than the measured ones.", "threshold_shift_of_all_cells_V": {"mean": -0.404, "standard_error": 0.06, "cells": 124, "mean_from_the_stack_with_no_layer": -0.144}, "r2SCAN": {"vacuum_step_hafnia_less_silica_eV": -0.894, "slab_gap_eV": 1.525, "highest_filled_state_shares": {"O": 0.93, "Si": 0.0, "Hf": 0.04, "Zr": 0.01, "Ce": 0.02}, "lowest_empty_state_shares": {"O": 0.03, "Si": 0.0, "Hf": 0.0, "Zr": 0.0, "Ce": 0.96}, "threshold_shift_V": -0.277, "largest_force_left_eV_per_angstrom": 0.088, "dopants": {"Ce": {"effective_coordination_number": 4.37, "oxygen_bond_angstrom": 2.196, "share_of_its_oxygens_on_Si": 0.18, "share_of_its_oxygens_on_Hf": 0.65}, "Zr": {"effective_coordination_number": 5.01, "oxygen_bond_angstrom": 2.07, "share_of_its_oxygens_on_Si": 0.12, "share_of_its_oxygens_on_Hf": 0.62}}, "Si_O_Si_bridges": 45, "oxygens_on_one_Si": 6, "O_O_bonds": 0}, "structure_from_the_learned_potentials": {"cell_angstrom": [10.5, 10.5, 29.0], "elements": "O O O O O Si Si O O O O O O O Si O O Si O O O Si Si Si Si O O Si O O O Si O Si O O O O O O O Si O O O Si O Si O O Si Si O O Si O Si O O Si Si O O O Si O Si O O Si O Si Hf Hf Hf Hf Hf O O O O Hf O O Hf O Hf Hf Hf O O O O Hf O Hf O O O O O O O O O O O O O O O Hf Hf O Hf O Hf O O O Hf O Hf O O O O Hf O Hf O Hf Hf Hf O O O O O O O O O Hf O Zr Ce O O O O O Zr Ce O O Zr O O O Ce O O O O Ce Zr O", "tags": "111011110011111000011110100010110000011011011000010000010010110001100001212121212122212122111222111222212211211212212212111122111111212212212211111111111111111111111111", "positions_angstrom": [[3.582, 7.836, 13.02], [2.586, 8.279, 10.61], [2.001, 4.79, 10.057], [6.349, 4.383, 5.652], [7.044, 8.863, 9.298], [3.894, 8.477, 11.598], [1.467, 4.915, 11.647], [5.118, 7.67, 10.962], [3.03, 7.819, 6.004], [0.044, 4.913, 8.382], [10.188, 0.239, 9.916], [8.012, 4.043, 11.797], [8.364, 9.718, 11.539], [5.788, 5.166, 11.365], [1.502, 0.442, 13.299], [4.617, 9.996, 6.172], [5.6, 1.878, 5.658], [1.66, 4.864, 8.439], [2.139, 3.711, 7.406], [0.935, 6.358, 12.219], [7.641, 7.164, 11.254], [6.424, 3.664, 11.419], [2.48, 9.163, 9.257], [7.954, 4.515, 5.916], [6.182, 6.542, 10.673], [3.749, 8.804, 8.353], [10.024, 2.492, 7.338], [2.183, 3.877, 5.785], [6.417, 2.985, 9.937], [4.959, 3.397, 7.731], [0.305, 10.184, 12.443], [9.317, 3.195, 11.295], [3.728, 3.622, 5.356], [8.817, 10.15, 6.052], [9.662, 0.844, 5.32], [1.021, 2.878, 5.19], [1.15, 9.013, 8.351], [5.809, 2.891, 12.654], [6.395, 6.368, 9.084], [2.187, 6.271, 7.843], [0.117, 3.98, 11.759], [3.378, 0.805, 10.918], [5.723, 0.973, 8.131], [9.537, 8.292, 9.683], [2.468, 0.206, 9.715], [6.803, 7.678, 8.203], [1.872, 5.429, 5.377], [10.202, 9.527, 8.835], [5.679, 7.827, 7.034], [2.449, 1.232, 12.186], [5.149, 3.364, 6.104], [10.038, 2.383, 5.71], [9.385, 9.998, 7.553], [8.171, 4.303, 7.532], [5.798, 0.552, 6.549], [4.156, 1.987, 10.102], [9.48, 3.697, 8.28], [8.848, 3.365, 5.17], [9.244, 1.709, 11.878], [4.233, 8.568, 6.839], [8.142, 8.534, 10.473], [9.199, 3.077, 9.704], [7.244, 10.468, 6.169], [8.555, 5.945, 5.4], [9.135, 7.288, 6.119], [2.54, 4.338, 12.714], [5.285, 2.329, 8.96], [8.223, 7.359, 7.478], [0.26, 7.228, 6.296], [1.817, 6.752, 6.332], [8.934, 8.699, 5.317], [9.654, 0.225, 11.457], [1.026, 1.312, 23.394], [1.506, 4.547, 19.737], [3.62, 3.062, 22.309], [7.976, 8.36, 19.473], [8.869, 6.562, 22.286], [10.374, 4.699, 18.457], [2.504, 4.811, 22.013], [7.816, 1.77, 14.326], [7.749, 4.813, 22.001], [1.225, 1.866, 16.25], [4.991, 3.066, 23.782], [7.433, 10.056, 23.819], [6.285, 1.31, 23.405], [6.284, 7.247, 19.166], [3.621, 6.564, 22.306], [10.007, 1.136, 19.4], [8.867, 10.062, 22.285], [2.178, 3.06, 23.83], [6.368, 9.794, 19.758], [8.841, 10.153, 20.243], [7.161, 7.256, 14.524], [6.286, 4.812, 23.402], [10.236, 3.062, 23.761], [1.03, 4.81, 23.396], [7.987, 1.179, 18.267], [6.199, 10.277, 15.769], [4.623, 6.783, 17.252], [5.03, 1.318, 21.824], [5.031, 8.312, 21.822], [7.434, 6.562, 23.817], [2.176, 6.562, 23.823], [10.092, 8.309, 18.832], [7.75, 8.311, 21.998], [10.278, 1.315, 21.804], [3.338, 3.244, 20.187], [8.915, 2.83, 20.161], [10.278, 8.316, 21.806], [2.719, 5.063, 18.247], [10.079, 6.171, 15.028], [6.287, 8.31, 23.401], [8.494, 4.691, 19.33], [7.434, 3.063, 23.819], [1.03, 8.313, 23.393], [3.964, 6.621, 20.225], [3.619, 10.065, 22.305], [4.99, 10.065, 23.777], [3.354, 2.101, 15.461], [2.175, 10.063, 23.826], [1.169, 8.36, 20.013], [8.621, 6.514, 20.19], [2.786, 1.29, 19.53], [1.142, 10.466, 19.921], [10.237, 6.563, 23.76], [4.99, 6.564, 23.782], [9.078, 9.809, 15.418], [4.654, 8.512, 19.368], [1.206, 8.015, 16.27], [2.679, 6.746, 17.158], [4.952, 1.498, 18.706], [10.086, 9.008, 16.891], [8.867, 3.063, 22.286], [6.675, 1.296, 19.692], [2.502, 1.314, 22.011], [10.278, 4.81, 21.808], [2.604, 8.179, 18.633], [2.505, 8.316, 22.012], [5.028, 4.817, 21.823], [2.657, 1.037, 17.572], [10.234, 10.068, 23.759], [7.749, 1.312, 22.008], [1.054, 2.487, 19.328], [4.657, 0.959, 16.733], [6.555, 3.729, 19.531], [3.028, 4.046, 14.653], [1.666, 7.585, 13.959], [3.652, 10.062, 20.263], [1.318, 3.85, 16.008], [8.05, 8.508, 17.461], [0.035, 0.38, 17.468], [2.125, 9.723, 14.135], [6.494, 3.27, 14.568], [4.987, 5.066, 19.288], [4.716, 9.449, 17.543], [4.874, 4.441, 14.915], [8.076, 0.959, 16.009], [9.636, 2.515, 16.363], [8.059, 4.991, 17.462], [6.156, 2.26, 16.3], [6.184, 8.215, 16.299], [4.297, 10.069, 11.483], [8.123, 4.486, 14.77], [1.221, 6.41, 20.278], [2.658, 6.089, 15.202], [8.573, 6.226, 13.595], [9.682, 4.51, 16.346], [0.902, 1.504, 14.342]]}, "structure_after_r2SCAN": {"cell_angstrom": [10.5, 10.5, 29.0], "elements": "O O O O O Si Si O O O O O O O Si O O Si O O O Si Si Si Si O O Si O O O Si O Si O O O O O O O Si O O O Si O Si O O Si Si O O Si O Si O O Si Si O O O Si O Si O O Si O Si Hf Hf Hf Hf Hf O O O O Hf O O Hf O Hf Hf Hf O O O O Hf O Hf O O O O O O O O O O O O O O O Hf Hf O Hf O Hf O O O Hf O Hf O O O O Hf O Hf O Hf Hf Hf O O O O O O O O O Hf O Zr Ce O O O O O Zr Ce O O Zr O O O Ce O O O O Ce Zr O", "tags": "111011110011111000011110100010110000011011011000010000010010110001100001212121212122212122111222111222212211211212212212111122111111212212212211111111111111111111111111", "positions_angstrom": [[3.902, 7.801, 12.933], [2.611, 8.343, 10.647], [2.0, 4.783, 10.041], [6.349, 4.383, 5.652], [7.054, 8.881, 9.272], [4.01, 8.522, 11.518], [1.441, 4.951, 11.596], [5.137, 7.689, 10.744], [3.03, 7.819, 6.004], [0.044, 4.913, 8.382], [10.184, 0.248, 9.893], [8.041, 4.077, 11.759], [8.378, 9.708, 11.528], [5.789, 5.166, 11.324], [1.596, 0.412, 13.196], [4.617, 9.996, 6.172], [5.6, 1.878, 5.658], [1.66, 4.864, 8.439], [2.139, 3.711, 7.406], [0.776, 6.374, 12.081], [7.645, 7.156, 11.193], [6.452, 3.677, 11.378], [2.482, 9.181, 9.252], [7.954, 4.515, 5.916], [6.194, 6.527, 10.614], [3.749, 8.804, 8.353], [10.024, 2.492, 7.338], [2.183, 3.877, 5.785], [6.462, 2.989, 9.904], [4.959, 3.397, 7.731], [0.345, 10.214, 12.384], [9.336, 3.186, 11.288], [3.728, 3.622, 5.356], [8.817, 10.15, 6.052], [9.662, 0.844, 5.32], [1.021, 2.878, 5.19], [1.15, 9.013, 8.351], [5.886, 2.885, 12.625], [6.439, 6.329, 9.036], [2.187, 6.271, 7.843], [0.15, 3.942, 11.784], [3.42, 0.835, 10.854], [5.723, 0.973, 8.131], [9.546, 8.287, 9.683], [2.504, 0.238, 9.657], [6.803, 7.678, 8.203], [1.872, 5.429, 5.377], [10.202, 9.527, 8.835], [5.679, 7.827, 7.034], [2.49, 1.282, 12.103], [5.149, 3.364, 6.104], [10.038, 2.383, 5.71], [9.385, 9.998, 7.553], [8.171, 4.303, 7.532], [5.798, 0.552, 6.549], [4.179, 2.041, 10.075], [9.48, 3.697, 8.28], [8.848, 3.365, 5.17], [9.226, 1.702, 11.829], [4.233, 8.568, 6.839], [8.142, 8.543, 10.447], [9.221, 3.084, 9.703], [7.244, 10.468, 6.169], [8.555, 5.945, 5.4], [9.135, 7.288, 6.119], [2.587, 4.565, 12.658], [5.313, 2.341, 8.942], [8.223, 7.359, 7.478], [0.26, 7.228, 6.296], [1.817, 6.752, 6.332], [8.934, 8.699, 5.317], [9.663, 0.224, 11.436], [1.432, 1.304, 23.033], [1.855, 4.52, 19.385], [4.027, 3.054, 21.948], [8.335, 8.328, 19.149], [9.275, 6.554, 21.925], [10.712, 4.767, 18.153], [2.91, 4.803, 21.652], [8.177, 1.906, 14.156], [8.156, 4.805, 21.64], [1.548, 1.93, 16.205], [5.398, 3.058, 23.422], [7.84, 10.048, 23.458], [6.692, 1.302, 23.044], [6.669, 7.144, 18.964], [4.028, 6.556, 21.945], [10.32, 1.14, 19.046], [9.273, 10.054, 21.924], [2.584, 3.052, 23.469], [6.739, 9.754, 19.424], [9.259, 10.092, 19.887], [7.506, 7.29, 14.173], [6.692, 4.804, 23.042], [10.642, 3.054, 23.4], [1.436, 4.801, 23.035], [8.286, 1.19, 18.037], [6.486, 10.375, 15.343], [4.959, 6.923, 17.068], [5.437, 1.31, 21.463], [5.438, 8.304, 21.461], [7.841, 6.554, 23.456], [2.583, 6.554, 23.462], [10.45, 8.268, 18.448], [8.156, 8.303, 21.637], [10.684, 1.307, 21.443], [3.603, 3.19, 19.844], [9.438, 2.887, 19.822], [10.685, 8.308, 21.445], [3.13, 5.01, 17.928], [10.377, 6.332, 14.842], [6.694, 8.301, 23.04], [8.846, 4.694, 19.048], [7.84, 3.055, 23.458], [1.436, 8.305, 23.032], [4.326, 6.585, 19.864], [4.025, 10.057, 21.944], [5.396, 10.057, 23.416], [3.653, 2.208, 15.286], [2.582, 10.055, 23.466], [1.488, 8.384, 19.666], [9.058, 6.518, 19.857], [3.129, 1.227, 19.152], [1.489, 10.488, 19.578], [10.643, 6.555, 23.399], [5.396, 6.556, 23.421], [9.282, 9.787, 15.103], [5.049, 8.472, 19.01], [1.563, 8.034, 16.011], [3.022, 6.774, 16.984], [5.242, 1.504, 18.385], [10.353, 8.962, 16.529], [9.274, 3.055, 21.925], [6.912, 1.278, 19.419], [2.909, 1.306, 21.65], [10.685, 4.802, 21.447], [2.984, 8.272, 18.347], [2.912, 8.308, 21.652], [5.435, 4.809, 21.462], [3.019, 0.81, 17.216], [10.64, 10.06, 23.398], [8.156, 1.303, 21.647], [1.43, 2.428, 18.55], [4.993, 0.962, 16.412], [6.924, 3.646, 19.303], [3.351, 4.105, 14.5], [1.956, 7.507, 13.813], [4.058, 10.057, 19.908], [1.596, 3.916, 15.723], [8.331, 8.488, 17.143], [0.245, 0.329, 17.128], [2.34, 9.641, 13.808], [6.815, 3.355, 14.438], [5.393, 5.064, 18.942], [5.17, 9.484, 17.203], [5.21, 4.547, 14.798], [8.456, 1.01, 15.791], [9.933, 2.583, 16.238], [8.339, 4.985, 17.209], [6.501, 2.311, 16.115], [6.536, 8.318, 15.837], [4.382, 10.115, 11.393], [8.508, 4.557, 14.525], [1.651, 6.407, 19.828], [3.028, 6.124, 15.054], [8.974, 6.217, 13.28], [10.015, 4.567, 16.108], [1.099, 1.374, 14.361]]}, "run_times": ["melt and quench of 2 cells with the learned potential PET-MAD, 64 runs (168 atoms): 3,961 to 6,236 s each on 4 vCPUs (AMD EPYC, Intel Xeon).", "r²SCAN relaxation, 126 runs (168 atoms): 419 to 7,261 s each on 16 vCPUs (AMD EPYC, Intel Xeon).", "HSE06 single point, 4 runs (168 atoms): 572 to 2,660 s each on 16 vCPUs (AMD EPYC, Intel Xeon).", "r²SCAN relaxation, with no result as it passed its time limit: 21,604 s on 16 vCPUs (AMD EPYC)."]}